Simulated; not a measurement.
{"formula": "MgAl2O4", "space_group": "Fd-3m", "property": "sound speeds, the Debye temperature, and rough estimates of the thermal conductivity", "method": {"name": "Christoffel's equation for sound, starting from the crystal as relaxed in revPBE", "program": "dft", "run_in": "revPBE", "by_quantity": ["Debye temperature, longitudinal speed of sound, transverse speed of sound: revPBE, from the elastic constants"], "in_general": "The elastic constants, from strained cells in the ground state's own method, give the speeds and the Debye temperature. Cahill's model gives the conductivity of a glass, and Slack's formula a rough one for the crystal, with no scattering calculated and the anharmonicity guessed from Poisson's ratio. In our test on 51 measured crystals, with r²SCAN's elastic constants, Slack's was typically off by a factor of 2.6, either way. The ground state's own program gives the stresses. Our own scripts fit the elastic constants to them, and apply the published formulas."}, "structure": {"origin_choice": 2, "cell": {"a": 8.219}, "sites": [["Mg", "8a", 0.125, 0.125, 0.125], ["Al", "16d", 0.5, 0.5, 0.5], ["O", "32e", 0.2636, 0.2636, 0.2636]], "relaxed_in": "revPBE", "starting_structure": "a measured one from the Crystallography Open Database"}, "values": {"longitudinal_sound_speed_of_a_polycrystal_in_km/s": 9.38, "shear_sound_speed_of_a_polycrystal_in_km/s": 5.28, "Debye_mean_of_the_sound_speeds_in_km/s": 5.78, "highest_sound_speed_in_any_direction_in_km/s": 10.25, "lowest_sound_speed_in_any_direction_in_km/s": 3.98, "acoustic_impedance_of_a_polycrystal_in_MRayl": 31.9, "Debye_temperature_from_the_elastic_constants_in_K": 800, "least_lattice_thermal_conductivity_at_300_K_by_Cahill's_model_in_W/(m_K)": 1.61, "lattice_thermal_conductivity_at_300_K_by_Slack's_formula_in_W/(m_K)": 16.0}, "notes_on_the_results": {"notes": ["Sound, from the elastic constants by the DFT code's revPBE: in a polycrystal 9.38 km/s lengthwise and 5.28 in shear, from a bulk modulus of 173 GPa, a shear modulus of 94.8 GPa and a density of 3.40 g/cm³. Its acoustic impedance is 31.9 MRayl.", "The three waves' speeds in km/s are 8.49, 6.37 and 6.37 along a. Over all directions they range from 3.98 to 10.25.", "Debye temperature: 800 K, from a mean speed of 5.78 km/s, which is over the single crystal's directions and weights the slowest waves most.", "Cahill's model gives 1.61 W/(m K) at 300 K for the conductivity that its lattice would have as a glass, which is roughly the least that it could have.", "Slack's formula gives 16 W/(m K) at 300 K, for 14 atoms in the primitive cell and a Grüneisen parameter of 1.60, which is only guessed from Poisson's ratio, 0.27. No scattering of phonons was calculated."]}, "run_times": {"this_calculation": ["revPBE relaxation in a fixed cell for the elastic constants, 2 runs (14 atoms, 5×5×5 k-mesh, 4 steps): 10 s each on 4 vCPUs (Intel Xeon)."]}}